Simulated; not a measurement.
{"property": "migration barrier, by several methods", "host": "HfO2", "host_structure": "polar orthorhombic", "defect": "interstitial C", "charge": -2, "unpaired_electrons": 0, "definition": "The highest point of the lowest path that was found on which the guest can travel without end in at least one direction, counted from the defect's lowest form (a form is a relaxed local minimum), at a fixed charge and spin. As for diffusion in equilibrium, the path needn't pass through that form, though a guest that starts there has to get out of it first. The guest may take a host atom's site while that atom stays beside it (within 3.3 Å for the lowest form, unless the path has a lower one, and about 4.7 Å on the way, or 0.3 Å more in the larger cell). It leaves out the energy to form the defect, and any trapping at others. That path is r²SCAN's, for travel along [0 0 1]. A rough first look in r²SCAN tried the charges +4, +2, 0 and −2. This one was taken as the lowest of those over part of the gap. It needn't be the stable one at a given Fermi level.", "in_every_method": "The structures are r²SCAN's, in fixed supercells on the host's r²SCAN lattice, and the other methods' values are at those. A method shares the doubts of those that it builds on. There is no zero-point, thermal or spin–orbit term, and the two functionals have no added dispersion term. The values are for supercells with no spin polarisation, and a state with opposite moments on two parts of the defect can be lower. A charged cell has a uniform background, and no correction, which would nearly cancel in a barrier.", "check_against_measurements": "The only measured barriers of interstitials in oxides were of H, Li and He in TiO₂, SnO₂ and In₂O₃. The methods agreed far better with each other than with those. The search can miss a lower form or path, which no later method would mend, and a measured barrier can include trapping or be along a harder direction.", "methods": [{"method": "r²SCAN", "program": "dft", "how": "Plane-wave PAW DFT, on the host's r²SCAN lattice, with the supercell fixed and all atoms free. Forms were relaxed from many starts and joined by climbing-image elastic bands, in r²SCAN at 420 eV, in 96 sites with one mean-value k-point. The search then went on from its low forms and hops in 288 sites with the Γ point. In all it took 158 relaxations and 135 bands in r²SCAN. r²SCAN's barrier is from single points on the deciding structures, at 520 eV with one mean-value k-point. Those runs were made earlier, and aren't among the times below.", "known_error": "It missed 5 measured barriers in oxides by 0.42 eV on average (at worst 1.16 too low).", "barrier_eV": 1.14}, {"method": "HSE06", "program": "dft", "how": "r²SCAN's value, plus the change from r²SCAN to HSE06 in self-consistent single points, in 96 sites at 520 eV with one mean-value k-point.", "known_error": "It missed 5 measured barriers in oxides by 0.44 eV on average (at worst 1.17 too low).", "doubts": ["Some of these results are doubtful; see the notes after them."], "barrier_eV": 1.1, "notes_on_the_results": {"doubts": ["In earlier runs, with structures that HSE06 relaxed itself, its barrier was 1.23 eV, so r²SCAN's may not suit this or the later methods."]}}, {"method": "RPA+ on r²SCAN's orbitals", "program": "dft", "how": "r²SCAN's value, plus the change from r²SCAN to exact exchange with random-phase correlation and a local short-range correction, evaluated once on r²SCAN's orbitals. That is for the whole cell of 96 sites at 500 eV, without the cores' correlation, at the one k-point (½, ½, 0).", "known_error": "It missed 5 measured barriers in oxides by 0.47 eV on average (at worst 1.16 too low). Another k-point moved its change by up to 0.24 eV in a test with a small gap, and by 0.03 or less in four others.", "barrier_eV": 1.2, "each_run_with_its_scf": ["63.8 minutes on 60 vCPUs, with 38 GiB", "66.7 minutes on 60 vCPUs, with 38 GiB"]}, {"method": "RPA+ on HSE06's orbitals", "program": "dft", "how": "HSE06's value, plus the change from HSE06 to exact exchange with random-phase correlation and a local short-range correction, evaluated once on HSE06's orbitals. That is for the whole cell of 96 sites at 500 eV, without the cores' correlation, at the one k-point (½, ½, 0).", "known_error": "It missed 5 measured barriers in oxides by 0.47 eV on average (at worst 1.16 too low). Other k-points moved its change by up to 0.05 eV in five hops in Si and Ge.", "barrier_eV": 1.2, "each_run_with_its_scf": ["86.5 minutes on 60 vCPUs, with 60 GiB", "63.0 minutes on 60 vCPUs, with 60 GiB"]}, {"method": "CCSD(T) embedded in RPA+", "program": "dft", "how": "The value in RPA+ on HSE06's orbitals, plus the change when coupled cluster with singles, doubles and perturbative triples replaces it for a region around the defect, in the same cell and at the same k-point. It keeps about 8 to 11 virtual natural orbitals for each occupied one, with an MP2 correction for more. The rest of the crystal stays in RPA+.", "known_error": "It missed 5 measured barriers in oxides by 0.46 eV on average (at worst 1.13 too low). A larger region or more virtual orbitals moved it by up to 0.03 eV in five simple closed-shell hops.", "why_null": "It wasn't run, since a region of whole shells, with all the nearest neighbours of the atoms that change, would have over about 48 occupied orbitals, the limit that was set for these machines' memory.", "barrier_eV": null}], "structures": {"about": "r²SCAN's places in the smaller cell, in Å, of the atoms near the change, at the minimum and then at the saddle, where like atoms are paired by nearness. The saddle needn't lie beside the minimum, so the arrows needn't show a single hop, and an atom's periodic image may be nearer to the guest than the place that is shown.", "unit_cell_ang": [[5.246, 0.0, 0.0], [0.0, 5.03, 0.0], [0.0, 0.0, 5.059]], "supercell_ang": [[10.493, 0.0, 0.0], [5.246, 10.061, 0.0], [5.246, 0.0, 10.118]], "atoms": ["C 0.00 0.00 0.00 → -0.01 -0.06 0.37", "O -0.45 -0.52 1.31 → 1.00 0.81 0.95", "O 2.49 0.49 0.77 → 2.92 0.06 0.04", "Hf 1.51 -1.25 1.23 → 1.62 -1.20 1.20", "Hf 4.22 1.52 1.21 → 4.23 1.46 1.19", "Hf 1.62 1.19 -0.99 → 1.82 1.37 -1.18", "Hf -1.05 1.49 1.22 → -1.02 1.56 1.22", "Hf -0.74 -1.25 -1.55 → -0.64 -1.15 -1.34", "Hf 4.48 -1.18 -1.37 → 4.42 -1.07 -1.23", "O 0.51 2.65 -0.04 → 0.56 2.74 -0.19", "O 5.04 -0.21 0.49 → 5.23 -0.17 0.51", "O 3.52 0.50 -1.95 → 3.61 0.49 -2.22", "O 3.08 -2.16 -0.12 → 3.19 -2.35 -0.09", "Hf -0.70 -1.16 3.66 → -0.70 -1.19 3.69", "O -1.58 0.61 3.18 → -1.56 0.54 3.02", "O 0.37 2.43 2.46 → 0.29 2.60 2.51", "O 1.16 -0.30 3.22 → 1.09 -0.32 3.17", "O 0.93 -0.19 -2.32 → 0.99 -0.15 -2.26", "O 3.10 2.81 -0.06 → 3.13 2.74 -0.03", "O 0.38 -2.67 2.47 → 0.36 -2.62 2.46", "O 3.73 0.56 3.09 → 3.59 0.44 2.90", "O 0.44 -2.63 -0.12 → 0.53 -2.64 -0.07", "O -2.29 -2.18 2.41 → -2.25 -2.18 2.45", "O -2.84 0.53 0.50 → -2.78 0.52 0.47", "O -2.14 -2.13 -0.15 → -2.07 -2.16 -0.10", "O -1.72 0.42 -2.20 → -1.67 0.43 -2.15", "Hf 1.93 1.49 3.72 → 1.86 1.48 3.71", "O 2.99 2.90 2.46 → 2.93 2.83 2.45", "Hf -1.06 -3.50 1.14 → -1.03 -3.53 1.16", "Hf 1.59 3.88 1.20 → 1.57 3.89 1.21", "O 2.99 -2.17 2.43 → 2.99 -2.21 2.47"]}, "run_times": ["r²SCAN single point, in the DFT code, 2 runs (97 atoms): 15 to 16 s each on 16 vCPUs (AMD EPYC).", "HSE06 single point, in the DFT code, 2 runs (97 atoms): 93 to 95 s each on 16 vCPUs (AMD EPYC).", "RPA+ single point on r²SCAN's orbitals, in the DFT code, 2 runs (97 atoms): 3,832 to 4,004 s each on 60 vCPUs (Intel Xeon).", "RPA+ single point on HSE06's orbitals, in the DFT code, 2 runs (97 atoms): 3,778 to 5,194 s each on 60 vCPUs (Intel Xeon)."]}